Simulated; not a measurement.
{"formula": "CsNiO2", "space_group": "C2/m", "property": "refractive index and optical absorption", "method": {"name": "r²SCAN+U by independent particles, moved to HSE06's gap, without excitons, local fields, phonons or spin–orbit coupling", "program": "dft", "known_error": "We have no test on magnets, and in our tests on 54 other crystals with direct gaps over 1.2 eV, it missed the refractive index measured below the gap by 3% on average."}, "notes": ["In a magnet one shift for all transitions is crude, and those within an ion's own shell, which colour many such crystals, are missing.", "The onsets share the error of HSE06's gap. In our tests on 44 magnetic insulators of 3d metals, HSE06 missed the measured gap, mostly an edge of absorption, by 0.7 eV on average, and was usually too wide.", "Coordinates of k are in the reciprocal axes of the conventional cell.", "The remaining notes are on the crystal's structure and ground state.", "In our tests on oxides, the gap in r²SCAN with a U missed measured ones by 0.5 eV on average, and was about as often too wide as too narrow.", "r²SCAN+U can choose the wrong magnetic order, or give one to a crystal that really has none."], "caution": "The crystal's structure or ground state is in some doubt; see the notes after the results.", "structure": {"cell": {"a": 12.254, "b": 5.292, "c": 5.409, "beta": 91.39}, "sites": [["Cs", "4i", 0.1853, 0, 0.2447], ["Ni", "4i", 0.4985, 0, 0.25], ["O", "4i", 0.4008, 0, 0.0009], ["O", "4i", 0.4011, 0, 0.5067]], "relaxed_in": "r²SCAN+U (U = 2.4 eV on Ni)", "starting_structure": "a calculated one from the Alexandria database"}, "values": {"refractive_index_at_long_wavelengths": 1.88, "electronic_permittivity": 3.57, "refractive_index_at_589_nm": 1.98, "refractive_index_at_589_nm_by_polarisation": {"along b": 1.63, "at 18° from a": 1.96, "at 19° from c": 2.35}, "birefringence_at_long_wavelengths": 0.536, "birefringence_at_589_nm": 0.727, "abbe_number": 8.9, "onset_of_direct_absorption_at_1_per_μm_eV": 3.04, "onset_above_band_gap_eV": 0.04, "onset_of_direct_absorption_at_10_per_μm_eV": 3.12, "direct_absorption_at_589_nm_per_μm": 0, "efficiency_of_an_ideal_solar_cell_0.5_μm_thick_by_direct_absorption_percent": 4.2}, "ground_state": {"method": "r²SCAN+U", "program": "dft", "energy_above_hull_meV_per_atom": 4, "magnetic_order": "ferromagnetic", "kind_of_order_is_decided_in_this_method": false}, "notes_on_the_results": {"notes": ["Every transition is moved up by 1.12 eV, which makes the least direct gap 3.00 eV, as in HSE06. That is also its band gap.", "The transition across r²SCAN+U's least direct gap, at the zone-boundary point k = (0, 0, 0.5), is forbidden or nearly so: its Kane energy 2|p|²/m is under 0.01 eV. The first transition at that point whose mean Kane energy is 1 eV or more lies 1.09 eV higher.", "Some polarisation reaches 1 per μm at 3.01 eV, and at 3.89 eV all of them do, a spread of 0.88 eV. The first polarisation lies at 24° from c and the last at 42° from a, 71° apart.", "Up to 10 eV, the mean ε₂, smoothed by 0.1 eV, has 5 peaks, of which the lowest in energy and the most prominent are 3.2 at 3.2 eV, 3.1 at 4.5 eV, 3.7 at 5.4 eV and 2.1 at 8.8 eV.", "The mean indices, the absorption, its onsets and the efficiency are from n and k averaged over the three principal polarisations, whose permittivities are the eigenvalues of the complex tensor. The electronic permittivity is the mean of those eigenvalues in the static limit, and so needn't be the mean index squared.", "Sunlight (AM1.5G) offers 1.9 mA/cm² above the band gap of 3.00 eV, of which a film 500 nm thick on a mirror, with no reflection at its front, absorbs 1.7. With only the radiative loss of a perfect absorber with that gap, a film's efficiency would be 4.2%.", "The remaining notes are on the crystal's structure and ground state.", "The magnetic order is undecided, since the lowest states are too close to rank with confidence.", "The gap depends on the order: in r²SCAN+U and on the same k-points, another state, with opposed spins and no net moment, has a gap that is 0.07 eV wider."]}, "run_times": {"this_property": ["HSE06 single point with band energies (8 atoms, 36 k-points, bands at 6 k-points, spin-polarised): 22 s on 16 vCPUs (AMD EPYC).", "r²SCAN+U single point with independent-particle optics (8 atoms, 240 k-points, 120-point k-mesh for the optics, 84 bands, k·p interpolation between the k-points, spin-polarised): 29 s on 16 vCPUs (Intel Xeon).", "r²SCAN+U single point with independent-particle optics (8 atoms, 240 k-points, 1 k-point for the optics, 24 empty bands, spin-polarised): 25 s on 16 vCPUs (AMD EPYC).", "Together these used 20 vCPU-minutes."]}}